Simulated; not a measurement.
{"formula": "Mn4CrSe8", "space_group": "R-3m", "property": "orbital make-up of the electronic states", "method": {"name": "r²SCAN, with Löwdin's projections of the states", "program": "our DFT code", "known_error": "In our tests on 61 crystals, our DFT code and VASP agreed within 0.05 eV on a centre and 1 point on a share nine times in ten, but another choice of orbitals often changes a share by 10 to 60% of itself, and typically moves a centre by 0.1 eV, or by 0.3 for an early metal's d and 0.7 for a metal's p."}, "notes": ["Our DFT code projects the states on free atoms' orbitals, made orthogonal by Löwdin's method, and our own script averages over energy, so counts and shares are approximate.", "A shell's centre is the mean energy of the middle 80% of its filled states, over all its element's atoms, and its marks are the means around their 10% and 90% points. Its count includes its share of the bonds, so a formally empty shell has one too.", "Energies are from the Fermi level, and states are counted down to −12 eV, or −17 for Cr 3d and Se 4p. A shell may have gaps between its marks, so its centre is a mean and needn't be a level. Weight in a distant band can pull a mark far out, and the centre too.", "Densities of states are of both spins, and are converged to about 5%, except beside narrow peaks and in dips. Those at the Fermi level are averaged over about 0.1 eV, so beside a steep edge they take in its tail.", "The rest of the states lies in shells that aren't named, such as most elements' outer s, or in no orbital, as between the atoms. Most metals' empty p shells aren't projected on, so their neighbours' counts and shares take in part of that weight.", "These states are calculated without spin–orbit coupling, which would split Se 4p.", "The remaining notes are on the crystal's structure and ground state.", "Without a U, r²SCAN can turn an insulating sulfide or selenide with moments into a metal, as r²SCAN did GaV₄S₈ in our tests, though most such metals had no gap in HSE06 either.", "r²SCAN can give a metal moments that are too large, or that the real one lacks, and can choose the wrong order."], "caution": "The crystal's structure or ground state is in some doubt; see the notes after the results.", "structure": {"cell": {"a": 7.297, "c": 18.141}, "sites": [["Mn", "3a", 0, 0, 0], ["Mn", "9e", 0.5, 0, 0], ["Cr", "3b", 0, 0, 0.5], ["Se", "6c", 0, 0, 0.2573], ["Se", "18h", 0.1608, 0.8392, 0.586]], "relaxed_in": "r²SCAN", "starting_structure": "a calculated one from the Alexandria database"}, "values": {"filled_shells": {"Mn 3d": {"electrons_per_atom": 5.3, "centre_eV": -3.75, "lower_mark_eV": -5.0, "upper_mark_eV": -2.2}, "Cr 3d": {"electrons_per_atom": 4.7, "centre_eV": -2.71, "lower_mark_eV": -5.3, "upper_mark_eV": -1.4}, "Se 4p": {"electrons_per_atom": 4.6, "centre_eV": -3.35, "lower_mark_eV": -5.4, "upper_mark_eV": -1.2}}, "states_at_the_fermi_level_per_eV_per_atom": 0.3, "mean_states_per_eV_per_atom_in_ranges_from_the_fermi_level": {"−1.5 to 0 eV": 0.34, "−0.3 to 0 eV": 0.23, "0 to 0.3 eV": 0.36, "0 to 1.5 eV": 0.58}, "shares_at_the_fermi_level_percent": {"Se 4p": 60, "Mn 3d": 25, "Cr 3d": 9, "the rest": 6}, "states_at_the_fermi_level_per_eV_per_atom_of_its_element": {"Mn 3d": 0.24, "Cr 3d": 0.35, "Se 4p": 0.29}}, "ground_state": {"method": "r²SCAN", "program": "our DFT code", "energy_above_hull_meV_per_atom": 34, "magnetic_order": "ferromagnetic"}, "notes_on_the_results": {"notes": ["Within 1.5 eV of the Fermi level the density of states, per eV and atom and averaged over about 0.1 eV, is highest (0.87) at the upper end of that range. Within 1.5 eV of the Fermi level it is lowest (0.19) at −0.25 eV.", "The remaining notes are on the crystal's structure and ground state.", "The Mn ions lie on a symmetry axis and, by a rough count from the net moment, may have their d level partly filled, and no run started from a Jahn–Teller distortion that alternates from ion to ion. So r²SCAN could have missed a gap that needs such a distortion, or an order of the orbitals or charges."]}, "run_times": {"this_property": ["Our DFT code, r²SCAN single point with density of states (13 atoms, 6×6×6 k-mesh, 11×11×11 k-mesh for the density of states, spin-polarised): 51 s on 16 vCPUs (AMD EPYC)."]}}